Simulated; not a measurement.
{"formula": "Zr2Rh5Si3", "space_group": "Cmc2_1", "property": "plasma frequency and Fermi velocity", "method": {"name": "r²SCAN", "program": "The DFT code and BoltzTraP2 26.3.1", "known_error": "In our tests on 28 metals, its plasma frequencies missed the measured ones by 13% in the median and were mostly too high, most of all in the magnets Fe and FeSn, at 1.7 and 2.6 times the measured."}, "notes": ["BoltzTraP2 interpolated the bands from 330 irreducible k-points. The sums over the Fermi surface are at 300 K, without spin–orbit coupling. The plasma frequency is Drude's, unscreened. All electrons are taken to have one mean free path λ, which isn't calculated. Correlations that make electrons heavier are left out."], "structure": {"cell": {"a": 3.913, "b": 23.571, "c": 6.471}, "sites": [["Zr", "4a", 0, 0.0204, 0], ["Zr", "4a", 0, 0.3246, 0.0273], ["Rh", "4a", 0, 0.0979, 0.367], ["Rh", "4a", 0, 0.2076, 0.2477], ["Rh", "4a", 0, 0.2085, 0.8301], ["Rh", "4a", 0, 0.3728, 0.5327], ["Rh", "4a", 0, 0.4444, 0.1639], ["Si", "4a", 0, 0.1121, 0.7575], ["Si", "4a", 0, 0.2695, 0.5374], ["Si", "4a", 0, 0.4542, 0.7908]], "relaxed_in": "r²SCAN", "starting_structure": "a calculated one from the Alexandria database"}, "values": {"plasma_frequency_eV": 1.68, "rms_fermi_velocity_1e5_m_per_s": 1.89, "resistivity_times_mean_free_path_1e-16_ohm_m2": 35.6, "lowest_plasma_frequency_eV": 0.99, "highest_plasma_frequency_eV": 2.03, "resistivity_times_mean_free_path_along_best_axis_1e-16_ohm_m2": 26.8, "resistivity_times_mean_free_path_along_worst_axis_1e-16_ohm_m2": 83.0}, "ground_state": {"method": "r²SCAN", "program": "dft", "energy_above_hull_meV_per_atom": 48, "magnetic_order": "none"}, "notes_on_the_results": {"notes": ["The plasma frequency is 2.03 eV along a, 1.83 along c and 0.99 along b, with a root mean square of 1.68. On their own k-mesh, these sums have 0.45 states per eV and atom at the Fermi level.", "The resistivity times λ is 26.8 × 10⁻¹⁶ Ω m² along a, 28.6 along c and 83.0 along b, with a harmonic mean of 35.6."]}, "run_times": {"this_property": ["r²SCAN single point with band energies, 5 runs (20 atoms, 144 k-points): from 37 s (bands at 62 k-points) to 2.5 min (bands at 320 k-points) on 16 vCPUs, summing to 6.7 min.", "BoltzTraP2, band interpolation and Boltzmann transport, 3 runs (20 atoms): from 3 s (8 bands, 62 irreducible k-points) to 4 s (9 bands, 330 irreducible k-points) on 4 vCPUs (AMD EPYC), summing to 10 s.", "Together these used 1.8 vCPU-hours."]}}